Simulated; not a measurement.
{"subject": "A step of wet etching: the Si–O bond of Si(OH)₃–OSi(OH)₃, attacked in water by OH⁻, with 2 further water molecules", "context": "The cluster is a free molecule that stands for one site of SiO₂, with no lattice to hold it. The etchant is met in TMAH, KOH and ammonia baths. Clusters and etchants are crossed systematically, so this needn't be a workable etch, and one step's rate isn't a film's etch rate.", "cluster_smiles": "O[Si](O)(O)[O:2][Si:1](O)(O)O", "etchant_smiles": "[OH-:3]", "numbered_atoms": "1 is the centre, 2 leaves it, and 3 or an atom like it attacks. Protons on N, O, S and halogens are free to move, so the names are of the starting forms.", "total_charge": -1, "method": {"search": "A learned potential (OrbMol-v2), with a correction for the solvent that we fitted to DFT, searched at random for the complexes, intermediates and saddles, with protons passing directly or by way of the other molecules. It kept only paths on which the named etchant breaks the named bond, though a water may bind the centre too, and which leave the cluster's other bonds whole. So an attack by another of the molecules, on another bond or on a capping group may be faster. Most of that search ran on a quicker network that we taught to copy the potential, which then refined the lowest. All structures are closed shells, so no path by way of radicals, or of the solid's own electrons and holes, was searched.", "structures_and_vibrations": "B3LYP-D4 in PySCF, in a C-PCM continuum of water with SMD's radii (but at least 2 Å for metals), then converged the lowest candidates, followed each saddle downhill to both its ends by relaxations in short steps, and gave the vibrations, by differences of its forces. Its basis is def2-SVP on H to F, and def2-TZVP on heavier atoms without the main groups' f functions, with diffuse functions on N, chalcogens and halogens. Every structure, vibration and energy here is from DFT or beyond. ", "energies": "Final energies are single points by PySCF, in the def2-TZVPD basis with density fitting, in SMD's continuum of water at 25 °C, with SMD18's radii for Br and I and at least 2 Å for each metal. Elements past Kr have def2's scalar-relativistic core potentials, and there is no other relativity, no spin–orbit coupling and no counterpoise correction. The second continuum is C-PCM, with 1.2 times the van der Waals radii (1.32 Å for H, and at least 2.4 Å for metals) and no surface tensions. The values in a vacuum are on the same structures. There most ions with two or more negative charges don't bind their last electrons, which only the basis holds in. CCSD(T) is a composite estimate of its basis limit in a vacuum, with ωB97M-V's solvation energy added: Hartree–Fock in quadruple zeta, MP2's correlation extrapolated from triple and quadruple zeta (both by PySCF), and Psi4's DLPNO-CCSD(T) less its local MP2 in triple zeta, with its normal cut-offs, but for a tight one on pairs and looser ones on triples. The bases are jun-cc-pV(n+d)Z for H, B to F and Al to Cl, cc-pwCVnZ for the d block, and aug-cc-pwCVnZ less its highest diffuse shell for the heavier p block, with core potentials from Cu on. The d block's outer cores and the heavier p block's d shells are correlated, and other cores are frozen. On 14 small reactions of ours, the local approximation was 0.014 eV (0.6% of their mean size) from canonical CCSD(T) on average, and at most 0.04 eV (3%), and bound every complex a little too weakly.", "charges_and_bond_orders": "Charges, Wiberg's bond orders (both in intrinsic atomic orbitals) and frontier levels are ωB97M-V's in SMD. Atoms are numbered by their lines in that point's own structure, and angles are in degrees.", "free_energies": "A free energy adds to each method's energy the zero-point and thermal terms of a rigid rotor and harmonic oscillator, with Grimme's free-rotor entropy for soft modes, at 1 mol/L. Each state is the lowest arrangement that was found for it, with no symmetry number or entropy of conformers, so values are for one bond. Changes of conformer and of hydrogen bonds, the moves of protons away from an intermediate's centre or within the reactants' and products' complexes, and a metal's uptake of water are all taken to be fast.", "barriers_and_rates": "The barrier is the largest rise in free energy along the path, from the separate reactants, their complex, or any intermediate that is reached before that rise's top. B3LYP-D4, with estimated thermal terms, judges which minima off the path are so reached. But where such a minimum seemed deep enough to raise the barrier, and its way in lay within about 30 kJ/mol of that top, ωB97M-V at 25 °C settles it for all methods. Every method's barrier is along the path that is lowest by ωB97M-V, which needn't be its own lowest. Rates are Eyring's, with no tunnelling or recrossing. The continuum is that of pure water at 25 °C at every temperature, which is a rough stand-in for a hot or concentrated bath, and its own entropy is counted in the energy. Bringing molecules together costs a gas's entropy here, so a barrier from the separate reactants probably grows too fast with temperature, by roughly 15 kJ/mol in 100 K, and these rates give no reliable activation energy."}, "known_errors": "These calculations missed their check against measurements, in every method. On 31 measured rates of molecules in water, ωB97M-V's barriers are 13 kJ/mol (17%) off on average, which is over a hundredfold in rate. It orders 49 of 53 clearly different pairs of molecules' rates rightly, but its differences are about as far off as the measured ones are large. Against 19 etch rates of Si, Ge and their compounds, each taken as one site's barrier, it's 27 kJ/mol (30%) off, and orders only 16 of 21 clear pairs rightly, so it doesn't predict selectivities. Its 22 activation energies are 30 kJ/mol (51%) too low on average. No molecule tested an oxidation, fluoride's attack on Si, or any bond of Si or Ge but Si–O, and nothing tested HfO₂, ZrO₂, a low-k film or any III–V compound but AlN. For Si–O bonds, ωB97M-V's barriers are 13 kJ/mol (19%) too high on average for four methylsiloxanes with H₃O⁺ and OH⁻, but 30 (30%) too low against six etch rates of silica. Water's own path also runs in such a bath, so a barrier above water's doesn't mean that this etchant slows the step. In our own tests, three new searches in place of the one, with an earlier and less thorough way of following them up, moved 102 barriers by 4 kJ/mol (6%) on average, 13 of them by over 10, and by at most 26. Converging and vibrating the structures again in a triple-zeta basis on every atom moved 21 smaller cases' barriers by 1.2 kJ/mol (1.4%) on average, and by at most 4. The forces leave out the grid's response. Adding it, on a finer grid, moved 34 structures' free energies by 0.3 kJ/mol on average (0.4% of a typical barrier), and by at most 3.", "separate_reactants": {"about": "The zero of every level is the cluster alone at 1 mol/L, and the etchant together with its waters at 1 mol/L, each in the continuum.", "cluster": {"centre": "Si6", "centre's_charge": 1.98, "centre's_neighbours": [{"atoms": "Si6–O5", "group": "O(Si), which leaves", "length_ang": 1.624, "bond_order": 0.7, "charge": -1.03, "hydrogen_bonds_accepted": 0}, {"atoms": "Si6–O7", "group": "OH", "length_ang": 1.631, "bond_order": 0.75, "charge": -0.92, "hydrogen_bonds_accepted": 0, "angle_from_the_leaving_atom": 113}, {"atoms": "Si6–O8", "group": "OH", "length_ang": 1.633, "bond_order": 0.75, "charge": -0.92, "hydrogen_bonds_accepted": 0, "angle_from_the_leaving_atom": 106}, {"atoms": "Si6–O9", "group": "OH", "length_ang": 1.634, "bond_order": 0.76, "charge": -0.92, "hydrogen_bonds_accepted": 0, "angle_from_the_leaving_atom": 110}], "highest_filled_eV": -11.518, "lowest_empty_eV": 0.468}, "etchant_with_its_waters": {"molecules": "OH⁻ + 2 H₂O", "highest_filled_eV": -9.597}}, "mechanism": "associative: the centre takes a new group, and the bond breaks afterwards", "lowest_path_found": [{"point": "the reactants' complex", "molecules": "Si₂H₅O₇⁻ + 3 H₂O", "free_energy_at_25_C_kJ_per_mol": {"ωB97M-V": -38.0, "PBE0-D3(BJ)": -42.7, "r²SCAN-D4": -46.3, "LC-ωPBE-D3(BJ)": -33.5, "CCSD(T)": -36.7, "ωB97M-V in C-PCM": -47.9}, "energy_without_thermal_terms_by_ωB97M-V_kJ_per_mol": -115.9, "centre": "Si6", "centre's_charge": 1.88, "centre's_neighbours": [{"atoms": "Si6–O5", "group": "O(Si), which leaves", "length_ang": 1.661, "bond_order": 0.65, "charge": -1.04, "hydrogen_bonds_accepted": 0}, {"atoms": "Si6–O7", "group": "O", "length_ang": 1.588, "bond_order": 0.96, "charge": -1.09, "hydrogen_bonds_accepted": 2, "angle_from_the_leaving_atom": 111}, {"atoms": "Si6–O8", "group": "OH", "length_ang": 1.656, "bond_order": 0.71, "charge": -0.93, "hydrogen_bonds_accepted": 0, "angle_from_the_leaving_atom": 107}, {"atoms": "Si6–O9", "group": "OH", "length_ang": 1.653, "bond_order": 0.72, "charge": -0.94, "hydrogen_bonds_accepted": 0, "angle_from_the_leaving_atom": 107}]}, {"point": "saddle 1", "what": "Between the two ends of its descents, Si6–O10 forms and H15 moves from O10 to O4.", "unstable_mode_per_cm": "564i", "that_mode_mostly_changes": ["O4–H15", "O10–H15"], "free_energy_at_25_C_kJ_per_mol": {"ωB97M-V": 6.1, "PBE0-D3(BJ)": 5.3, "r²SCAN-D4": -2.1, "LC-ωPBE-D3(BJ)": 9.7, "CCSD(T)": 11.1, "ωB97M-V in C-PCM": -3.1}, "energy_without_thermal_terms_by_ωB97M-V_kJ_per_mol": -71.4, "centre": "Si6", "centre's_charge": 1.88, "centre's_neighbours": [{"atoms": "Si6–O5", "group": "O(Si), which leaves", "length_ang": 1.664, "bond_order": 0.67, "charge": -1.04, "hydrogen_bonds_accepted": 0}, {"atoms": "Si6–O7", "group": "OH", "length_ang": 1.673, "bond_order": 0.71, "charge": -0.92, "hydrogen_bonds_accepted": 0, "angle_from_the_leaving_atom": 117}, {"atoms": "Si6–O8", "group": "OH", "length_ang": 1.719, "bond_order": 0.62, "charge": -0.96, "hydrogen_bonds_accepted": 0, "angle_from_the_leaving_atom": 97}, {"atoms": "Si6–O9", "group": "OH", "length_ang": 1.687, "bond_order": 0.67, "charge": -0.9, "hydrogen_bonds_accepted": 1, "angle_from_the_leaving_atom": 118}, {"atoms": "Si6–O10", "group": "OH₂", "length_ang": 1.975, "bond_order": 0.37, "charge": -0.79, "hydrogen_bonds_accepted": 0, "angle_from_the_leaving_atom": 88}], "other_changing_bonds": [{"atoms": "O4–H15", "length_ang": 1.271, "bond_order": 0.36}, {"atoms": "O10–H15", "length_ang": 1.158, "bond_order": 0.47}]}, {"point": "intermediate 1", "what": "an adduct", "molecules": "Si₂H₇O₈⁻ + 2 H₂O", "free_energy_at_25_C_kJ_per_mol": {"ωB97M-V": -13.5, "PBE0-D3(BJ)": -9.4, "r²SCAN-D4": -13.5, "LC-ωPBE-D3(BJ)": -7.6, "CCSD(T)": -13.1, "ωB97M-V in C-PCM": -23.4}, "energy_without_thermal_terms_by_ωB97M-V_kJ_per_mol": -97.9, "centre": "Si6", "centre's_charge": 1.87, "centre's_neighbours": [{"atoms": "Si6–O5", "group": "O(Si), which leaves", "length_ang": 1.753, "bond_order": 0.54, "charge": -1.04, "hydrogen_bonds_accepted": 0}, {"atoms": "Si6–O7", "group": "OH", "length_ang": 1.694, "bond_order": 0.68, "charge": -0.93, "hydrogen_bonds_accepted": 0, "angle_from_the_leaving_atom": 90}, {"atoms": "Si6–O8", "group": "OH", "length_ang": 1.709, "bond_order": 0.63, "charge": -0.88, "hydrogen_bonds_accepted": 1, "angle_from_the_leaving_atom": 90}, {"atoms": "Si6–O9", "group": "OH", "length_ang": 1.769, "bond_order": 0.57, "charge": -0.97, "hydrogen_bonds_accepted": 0, "angle_from_the_leaving_atom": 177}, {"atoms": "Si6–O10", "group": "OH", "length_ang": 1.705, "bond_order": 0.64, "charge": -0.88, "hydrogen_bonds_accepted": 1, "angle_from_the_leaving_atom": 89}]}, {"point": "saddle 2", "what": "Between the two ends of its descents, Si6–O5 breaks.", "unstable_mode_per_cm": "162i", "that_mode_mostly_changes": ["O5–Si6"], "free_energy_at_25_C_kJ_per_mol": {"ωB97M-V": 1.2, "PBE0-D3(BJ)": 5.4, "r²SCAN-D4": 0.9, "LC-ωPBE-D3(BJ)": 8.6, "CCSD(T)": 3.8, "ωB97M-V in C-PCM": -6.4}, "energy_without_thermal_terms_by_ωB97M-V_kJ_per_mol": -75.3, "centre": "Si6", "centre's_charge": 1.89, "centre's_neighbours": [{"atoms": "Si6–O5", "group": "O(Si), which leaves", "length_ang": 2.222, "bond_order": 0.25, "charge": -1.05, "hydrogen_bonds_accepted": 1}, {"atoms": "Si6–O7", "group": "OH", "length_ang": 1.69, "bond_order": 0.65, "charge": -0.95, "hydrogen_bonds_accepted": 0, "angle_from_the_leaving_atom": 173}, {"atoms": "Si6–O8", "group": "OH", "length_ang": 1.654, "bond_order": 0.73, "charge": -0.94, "hydrogen_bonds_accepted": 0, "angle_from_the_leaving_atom": 88}, {"atoms": "Si6–O9", "group": "OH", "length_ang": 1.662, "bond_order": 0.71, "charge": -0.93, "hydrogen_bonds_accepted": 0, "angle_from_the_leaving_atom": 81}, {"atoms": "Si6–O10", "group": "OH", "length_ang": 1.666, "bond_order": 0.71, "charge": -0.93, "hydrogen_bonds_accepted": 0, "angle_from_the_leaving_atom": 81}]}, {"point": "the products' complex", "molecules": "SiH₃O₄⁻ + SiH₄O₄ + 2 H₂O", "free_energy_at_25_C_kJ_per_mol": {"ωB97M-V": -29.5, "PBE0-D3(BJ)": -34.3, "r²SCAN-D4": -38.0, "LC-ωPBE-D3(BJ)": -24.2, "CCSD(T)": -28.4, "ωB97M-V in C-PCM": -39.5}, "energy_without_thermal_terms_by_ωB97M-V_kJ_per_mol": -103.8, "centre": "Si6", "centre's_charge": 1.93, "centre's_neighbours": [{"atoms": "Si6–O5", "group": "O(Si), which leaves", "length_ang": 3.452, "bond_order": 0, "charge": -1.08, "hydrogen_bonds_accepted": 2}, {"atoms": "Si6–O7", "group": "OH", "length_ang": 1.642, "bond_order": 0.74, "charge": -0.95, "hydrogen_bonds_accepted": 0}, {"atoms": "Si6–O8", "group": "OH", "length_ang": 1.63, "bond_order": 0.77, "charge": -0.97, "hydrogen_bonds_accepted": 0}, {"atoms": "Si6–O9", "group": "OH", "length_ang": 1.638, "bond_order": 0.74, "charge": -0.95, "hydrogen_bonds_accepted": 0}, {"atoms": "Si6–O10", "group": "OH", "length_ang": 1.641, "bond_order": 0.74, "charge": -0.92, "hydrogen_bonds_accepted": 0}]}], "barrier": {"at_25_C_kJ_per_mol": {"ωB97M-V": 44.0, "PBE0-D3(BJ)": 48.2, "r²SCAN-D4": 47.2, "LC-ωPBE-D3(BJ)": 43.2, "CCSD(T)": 47.8, "ωB97M-V in C-PCM": 44.8}, "range_over_the_methods_kJ_per_mol": 5.0, "that_range_as_percent_of_ωB97M-V's_barrier": 11, "by_ωB97M-V_it_runs": "from the reactants' complex to saddle 1", "its_parts_by_ωB97M-V_kJ_per_mol": {"energy_in_a_vacuum": 27.7, "the_continuum": 16.9, "zero_point_energy": -4.4, "thermal_enthalpy": -3.1, "minus_T_times_entropy": 6.9}, "the_same_rise_by_the_structures'_B3LYP-D4_kJ_per_mol": 64.7}, "rates": [{"celsius": 25, "barrier_by_ωB97M-V_kJ_per_mol": 44.0, "log10_of_the_rate_per_second_with_1_mol_per_L_of_etchant": {"ωB97M-V": 5.1, "PBE0-D3(BJ)": 4.4, "r²SCAN-D4": 4.5, "LC-ωPBE-D3(BJ)": 5.2, "CCSD(T)": 4.4, "ωB97M-V in C-PCM": 4.9}, "log10_of_the_dilute_rate_constant_from_the_separate_reactants_by_ωB97M-V_L_per_mol_s": "so high that the reactants' meeting would limit it"}, {"celsius": 80, "barrier_by_ωB97M-V_kJ_per_mol": 45.1, "log10_of_the_rate_per_second_with_1_mol_per_L_of_etchant": {"ωB97M-V": 6.2, "PBE0-D3(BJ)": 5.6, "r²SCAN-D4": 5.9, "LC-ωPBE-D3(BJ)": 6.3, "CCSD(T)": 5.6, "ωB97M-V in C-PCM": 6.1}}], "net_reaction": {"about": "That bond's reaction with the neutral reagent, between separate molecules in the continuum with no explicit water, each at 1 mol/L but for water, which is pure. Against eight measured equilibria, ωB97M-V's net reactions are 28 kJ/mol (109%) too favourable for the four in which HF replaces a borate's OH, and 6 (47%) off on average for the rest.", "smiles": "O + O[Si](O)(O)O[Si](O)(O)O >> O[Si](O)(O)O + O[Si](O)(O)O", "free_energy_at_25_C_kJ_per_mol": {"ωB97M-V": 0.0, "PBE0-D3(BJ)": 0.2, "r²SCAN-D4": -0.7, "LC-ωPBE-D3(BJ)": 1.8, "CCSD(T)": 1.7, "ωB97M-V in C-PCM": 1.0}, "energy_without_thermal_terms_by_ωB97M-V_kJ_per_mol": 18.4}, "other_saddles_or_held_points": {"about": "These are the structures' own B3LYP-D4 energies, with no thermal terms, above the reactants' complex. None is on the paths above.", "list": [{"between": ["the reactants' complex", "an adduct"], "is_a_saddle": true, "energy_kJ_per_mol": 70.6, "changing_bonds_ang": ["Si–O 2.15"]}]}, "starts_in_the_search": 10346, "series": ["Si–OSi(OH)₃, with OH or F on the centre, in which what changes is the number of F groups on the centre", "Si(OH)–OSi(OH)₃, with OH or OSi(OH)₃ on the centre, in which what changes is the number of OSi(OH)₃ groups on the centre", "Si(OH)₃ bound to another Si through O, in which what changes is the group that leaves", "Si(OH)₃ bound to a glass's dopant through O, in which what changes is the group that leaves", "Si–OSi(OH)₃, with OH or CH₃ on the centre, in which what changes is the number of CH₃ groups on the centre", "M(OH)₃–OM(OH)₃, in which what changes is the element M", "M(OH)₃–OSi(OH)₃, in which what changes is the element M", "Si(OH)₃–OSi(OH)₃ with each etchant"], "structures_ang": {"the separate cluster": ["O -1.557 0.473 2.389", "Si -0.546 -0.387 1.442", "O -1.241 -1.705 0.764", "O 0.661 -0.760 2.476", "O -0.027 0.503 0.187", "Si 0.542 0.548 -1.333", "O -0.601 0.223 -2.450", "O 1.672 -0.627 -1.416", "O 1.112 2.045 -1.658", "H -2.380 0.815 2.008", "H -1.608 -2.391 1.341", "H 1.400 -1.299 2.157", "H -1.300 0.872 -2.620", "H 2.145 -0.771 -2.250", "H 1.728 2.463 -1.038"], "the reactants' complex": ["O -1.768 0.384 -1.757", "Si -1.184 -1.024 -1.162", "O -1.617 -2.203 -2.222", "O -1.887 -1.421 0.252", "O 0.433 -0.958 -1.008", "Si 1.699 -0.165 -0.281", "O 1.453 -0.027 1.281", "O 3.078 -0.979 -0.702", "O 1.908 1.262 -1.088", "O -0.539 2.544 -0.659", "O -0.243 -1.701 2.327", "O -0.271 1.863 1.926", "H -1.396 1.224 -1.386", "H -1.424 -2.060 -3.160", "H -1.299 -1.577 1.046", "H -0.539 2.418 0.330", "H 3.295 -1.766 -0.182", "H 1.131 1.862 -1.049", "H -0.809 3.460 -0.824", "H 0.478 -1.092 1.955", "H 0.160 -2.581 2.377", "H 0.396 1.132 1.724", "H -1.054 1.403 2.262"], "saddle 1": ["O 0.930 -0.575 3.166", "Si 0.707 -0.110 1.602", "O 1.069 1.494 1.670", "O 1.576 -0.933 0.521", "O -0.873 -0.299 1.186", "Si -1.784 -0.503 -0.191", "O -2.608 -1.952 -0.334", "O -3.172 0.364 0.336", "O -1.529 0.573 -1.466", "O -0.245 -1.459 -0.977", "O 2.892 0.490 -1.337", "O 0.743 2.237 -0.988", "H 0.877 -1.522 3.361", "H 0.959 1.936 0.794", "H 0.702 -1.273 -0.337", "H -2.044 -2.679 -0.634", "H -3.623 -0.031 1.094", "H -2.229 1.240 -1.523", "H -0.055 -1.186 -1.887", "H 2.498 -0.057 -0.601", "H 3.710 0.859 -0.972", "H -0.030 1.687 -1.237", "H 1.526 1.698 -1.248"], "intermediate 1": ["O 1.643 2.581 1.071", "Si 0.397 1.492 1.034", "O -0.980 2.358 1.257", "O 0.611 0.537 2.352", "O 0.401 0.684 -0.348", "Si -0.027 -0.792 -1.190", "O -0.319 0.092 -2.605", "O -1.318 -1.049 -0.100", "O -0.375 -2.293 -2.059", "O 1.502 -1.434 -0.794", "O 2.391 -1.418 1.745", "O -3.110 0.887 0.423", "H 1.724 3.184 0.317", "H -1.818 1.910 0.976", "H 1.282 -0.184 2.237", "H -0.217 1.042 -2.451", "H -1.764 -1.891 -0.274", "H -1.092 -2.205 -2.701", "H 1.629 -2.311 -1.185", "H 2.127 -1.444 0.786", "H 3.302 -1.088 1.749", "H -2.510 0.135 0.175", "H -3.480 1.204 -0.415"], "saddle 2": ["O 1.819 -1.197 -1.681", "Si 0.449 -0.278 -1.493", "O -0.793 -1.000 -2.334", "O 0.782 1.133 -2.257", "O -0.037 -0.142 0.013", "Si -1.569 -1.126 1.286", "O -2.616 -1.828 2.412", "O -2.100 -1.913 -0.069", "O -0.198 -1.669 2.053", "O -2.059 0.456 1.463", "O 2.180 2.918 -0.752", "O 1.306 1.626 1.478", "H 1.854 -2.027 -1.182", "H -0.599 -1.471 -3.157", "H 1.331 1.797 -1.766", "H -3.555 -1.714 2.217", "H -1.719 -1.655 -0.932", "H 0.588 -1.361 1.576", "H -1.562 1.032 0.862", "H 1.930 2.534 0.128", "H 3.141 2.812 -0.813", "H 0.779 0.948 0.962", "H 0.649 2.125 1.986"], "the products' complex": ["O 2.435 -1.283 2.402", "Si 1.480 -0.391 1.384", "O 1.816 1.134 1.900", "O 2.064 -0.580 -0.178", "O -0.054 -0.792 1.354", "Si -1.132 -0.961 -1.922", "O 0.340 -0.317 -2.258", "O -1.009 -2.027 -0.694", "O -2.244 0.203 -1.617", "O -1.722 -1.686 -3.271", "O -1.802 1.083 0.914", "O 0.130 3.015 0.842", "H 2.382 -2.246 2.315", "H 1.265 1.857 1.509", "H 2.988 -0.339 -0.340", "H 1.023 -0.391 -1.545", "H -0.616 -1.622 0.157", "H -2.199 0.594 -0.707", "H -1.144 -2.302 -3.743", "H -2.506 1.083 1.579", "H -1.152 0.348 1.177", "H -0.662 2.422 0.833", "H 0.318 3.200 -0.090"]}, "run_times": ["search by a learned potential (OrbMol-v2) plus a model of solvation, 3 runs (8 to 23 atoms): 152 to 925 s each on 16 vCPUs (AMD EPYC, Intel Xeon).", "convergence of saddles, with the descents to their ends, by B3LYP-D4 in C-PCM water, in PySCF, 4 runs (23 atoms): 338 to 869 s each on 8 vCPUs (AMD EPYC).", "relaxation of the lowest candidates by B3LYP-D4 in C-PCM water, in PySCF, 4 runs (15 to 23 atoms): 308 to 406 s each on 8 vCPUs (AMD EPYC, Intel Xeon).", "vibrations by B3LYP-D4 in C-PCM water, in PySCF, 6 runs (15 to 23 atoms): 172 to 743 s each on 16 vCPUs (AMD EPYC, Intel Xeon).", "def2-TZVPD single points in PySCF, in four functionals in SMD water, and in ωB97M-V also in C-PCM and a vacuum, 11 runs (3 to 23 atoms): 18 to 1,070 s each on 4 vCPUs (AMD EPYC, Intel Xeon).", "relaxation of the lowest candidates by B3LYP-D4 in C-PCM water, in PySCF, 3 runs (3 to 9 atoms): 17 to 57 s each on 4 vCPUs (AMD EPYC).", "vibrations by B3LYP-D4 in C-PCM water, in PySCF, 3 runs (3 to 9 atoms): 7 to 62 s each on 4 vCPUs (AMD EPYC).", "search by a learned potential (OrbMol-v2) plus a model of solvation, 2 runs (3 to 9 atoms): 10 to 208 s each on 4 vCPUs (AMD EPYC)."]}